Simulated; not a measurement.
{"formula": "FrKMnCl4", "space_group": "P2_1/m", "property": "Bader charges", "method": {"name": "r²SCAN+U+rVV10 (U = 1.7 eV on Mn), with Bader's analysis of the density", "program": "our DFT code", "known_error": "In our tests on over 100 crystals, our DFT code's and VASP's mean charges of an element differed by 0.01 e in the median, and by about 0.3 e at most, in perchlorates, where our DFT code's match a calculation with all the electrons."}, "notes": ["A Bader charge is not an oxidation state: in a salt it's usually smaller, and in an alloy it also counts how the atoms share the space.", "Our own script averages the atoms' charges, and gives any maximum of the density on a bond between two like atoms of a non-metal or metalloid to those atoms.", "The values leave out spin–orbit coupling.", "The remaining notes are on the crystal's structure and ground state.", "Nearly all the compounds of Fr from which the hull is built are copies of like elements' compounds, so a missing competing phase is likelier than usual.", "In our tests on five chlorides and bromides, the gap in r²SCAN with a U was up to 1.5 eV too narrow.", "r²SCAN+U+rVV10 can choose the wrong magnetic order, or give one to a crystal that really has none."], "caution": "The crystal's structure or ground state is in some doubt; see the notes after the results.", "values": {"mean_charges_e": {"Fr": 0.89, "K": 0.87, "Mn": 1.36, "Cl": -0.78}, "mean_basin_volumes_Å3": {"Fr": 42.8, "K": 21.5, "Mn": 13.4, "Cl": 34.8}}, "structure": {"cell": {"a": 6.426, "b": 7.241, "c": 10.213, "beta": 113.92}, "sites": [["Fr", "2e", 0.1586, 0.25, 0.4066], ["K", "2e", 0.3113, 0.25, 0.9732], ["Mn", "2e", 0.6709, 0.25, 0.7897], ["Cl", "2e", 0.8897, 0.25, 0.6555], ["Cl", "2e", 0.8786, 0.25, 0.0406], ["Cl", "4f", 0.5652, 0.489, 0.2561]], "relaxed_in": "r²SCAN+U+rVV10 (U = 1.7 eV on Mn)", "starting_structure": "a guess, made by putting other elements into another crystal's structure, with its cell estimated from like compounds, by learned potentials and a fit to DFT's volumes"}, "ground_state": {"method": "r²SCAN+U+rVV10", "program": "our DFT code", "energy_above_hull_meV_per_atom": 52, "magnetic_order": "antiferromagnetic"}, "notes_on_the_results": {"notes": ["The remaining notes are on the crystal's structure and ground state.", "The crystal's relaxation moved far from the starting structure."]}, "run_times": {"this_property": ["Our DFT code, r²SCAN+U+rVV10 single point with Bader charges (14 atoms, 90 k-points, spin-polarised): 90 s on 16 vCPUs (Intel Xeon)."]}}